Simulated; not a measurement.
{"formula": "Mg2Rh3Sn2", "space_group": "R-3m", "property": "plasma frequency and Fermi velocity", "method": {"name": "r²SCAN", "program": "The DFT code and BoltzTraP2 26.3.1", "known_error": "In our tests on 28 metals, its plasma frequencies missed the measured ones by 13% in the median and were mostly too high, most of all in the magnets Fe and FeSn, at 1.7 and 2.6 times the measured."}, "notes": ["BoltzTraP2 interpolated the bands from 512 irreducible k-points. The sums over the Fermi surface are at 300 K, without spin–orbit coupling. The plasma frequency is Drude's, unscreened. All electrons are taken to have one mean free path λ, which isn't calculated. Correlations that make electrons heavier are left out."], "caution": "The crystal's structure or ground state is in some doubt; see the notes after the results.", "structure": {"cell": {"a": 4.49, "c": 21.172}, "sites": [["Mg", "6c", 0, 0, 0.1309], ["Rh", "3a", 0, 0, 0], ["Rh", "6c", 0, 0, 0.2609], ["Sn", "6c", 0, 0, 0.3894]], "relaxed_in": "r²SCAN", "starting_structure": "a calculated one from the Alexandria database"}, "values": {"plasma_frequency_eV": 4.9, "rms_fermi_velocity_1e5_m_per_s": 5.18, "resistivity_times_mean_free_path_1e-16_ohm_m2": 12.2, "lowest_plasma_frequency_eV": 3.25, "highest_plasma_frequency_eV": 5.54, "resistivity_times_mean_free_path_along_best_axis_1e-16_ohm_m2": 9.84, "resistivity_times_mean_free_path_along_worst_axis_1e-16_ohm_m2": 23.1}, "ground_state": {"method": "r²SCAN", "program": "dft", "energy_above_hull_meV_per_atom": 65, "magnetic_order": "none"}, "notes_on_the_results": {"notes": ["The plasma frequency is 5.54 eV in the ab plane and 3.25 along c, with a root mean square of 4.90. On their own k-mesh, these sums have 0.60 states per eV and atom at the Fermi level.", "The resistivity times λ is 9.84 × 10⁻¹⁶ Ω m² in the ab plane and 23.1 along c, with a harmonic mean of 12.2.", "The remaining notes are on the crystal's structure and ground state.", "The crystal lies 65 meV per atom above another structure of this formula, one from OQMD in space group R3m."]}, "run_times": {"this_property": ["r²SCAN single point with band energies, 2 runs (7 atoms, 392 k-points): 24 s (bands at 88 k-points) and 37 s (bands at 213 k-points) on 4 vCPUs (Intel Xeon).", "r²SCAN single point with band energies, 3 runs (7 atoms, 392 k-points): from 8 s to 11 s (both of those: bands at 320 k-points) on 16 vCPUs (AMD EPYC), summing to 28 s.", "BoltzTraP2, band interpolation and Boltzmann transport, 3 runs (7 atoms, 4 bands): from 10 s (213 irreducible k-points) to 15 s (512 irreducible k-points) on 4 vCPUs (Intel Xeon), summing to 36 s.", "Together these used 14 vCPU-minutes."]}}